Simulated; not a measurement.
{"material": "amorphous Ge₃₃Sb₁₇S₂₈Te₂₂", "family": "selector and phase-change alloys", "design": {"base": "Ge", "second": "S", "second_percent": 28, "third": "Sb", "third_percent": 17, "fourth": "Te", "fourth_percent": 22}, "nominal_atomic_percent": {"Ge": 33.0, "S": 28.0, "Sb": 17.0, "Te": 22.0}, "method": "One cell of this glass, which learned potentials quenched from the melt and DFT then relaxed. One cell's values scatter about the glass's. The melts were cooled under a load, which was chosen to bring six trial glasses near their measured densities. So fast a quench leaves more disorder than a real glass has, and the composition may really crystallise or unmix. VASP then calculated the cells in r²SCAN+rVV10 at one k-point, without spin. A cell counts as relaxed if no force is over 0.15 eV/Å. A learned potential proposes how the ions follow a strain or a field, and directions in which it slides are pinned. That can leave one cell's modulus a fifth too high. The moduli are Voigt's averages, an upper bound. Neighbours are counted within 0.4 Å of the sum of their covalent radii but not across four-membered rings, and their means are over the atoms. The mean bond length averages each kind of bond's median. The formation energy is from the elements' crystals and molecules, whose runs had their own cutoff and k-meshes, with no correction. The electrons' responses are plain r²SCAN's. The spectrum is of independent electrons on a finer mesh, with the empty bands raised by HSE06's shift. Tauc's line is fitted where α is 100,000 to 400,000 per cm. The index is at 1550 nm, from that spectrum alone. The index leaves out the defects' absorption, below the Tauc gap or under 0.25 eV in r²SCAN. A nearly gapless cell's index can be a fifth from the others'.", "check_against_measurements": {"summary": "Against measurements on chalcogenide films and glasses, this method's mean error, and its root-mean-square error in a change, were: density 3% low and 4% (32 cases, and 1 with no value); Young's modulus 14% low and 20% (32 cases); index 7% high and 11% (18 cases); dielectric constant κ 4% high and 24% (8 cases, and 2 with no value); Tauc gap 22% low and 29% (27 cases). Over amorphous materials of all sorts, they were 1% high and 2% for 50 bond lengths, and 1% high and 13% for 53 coordination numbers. Between like materials the Tauc gap did no better than predicting no change. There were too few cases to judge dielectric constant κ. No formation energy or thermal conductivity was compared.", "properties": {"density": {"bar": "met", "least_change_taken_as_resolved": "10%"}, "Young's modulus": {"bar": "missed, with an error in a change of 20%, against a bar of 13% and 44% for predicting no change", "least_change_taken_as_resolved": "22%"}, "refractive index": {"bar": "missed, with an error in a change of 11%, against a bar of 3.5% and 22% for predicting no change", "least_change_taken_as_resolved": "13%"}, "mean bond length": {"bar": "missed, with an error in a change of 2.7% among films, against a bar of 2% and 22% for predicting no change", "least_change_taken_as_resolved": "4%"}, "mean coordination number": {"bar": "missed, with an error in a change of 13% (15% among films), against a bar of 10% and 69% for predicting no change", "least_change_taken_as_resolved": "17%"}}, "failed": {"Tauc gap, between like materials": "an error in a change of 29%, against a bar of 9% and 24% for predicting no change"}}, "atoms_in_the_cell": {"Ge": 32, "S": 27, "Sb": 16, "Te": 21}, "density_g_per_cm3": 4.711, "youngs_modulus_gpa": 26.802, "mean_coordination": 2.875, "mean_bond_length_angstrom": 2.57, "formation_energy_ev_per_atom": -0.062, "refractive_index": 3.998, "tauc_gap_ev": 0.745, "bulk_modulus_gpa": 20.177, "shear_modulus_gpa": 10.481, "hse06_gap_between_levels_at_gamma_ev": 0.705, "failures": ["It gave no response to a field. Its ε∞ was very uneven or far too large, as a level in the gap can make it, and is left out."], "structure_from_the_learned_potential": {"cubic_cell_side_angstrom": 13.981, "positions_angstrom": {"Ge": [[8.138, 12.752, 5.608], [1.284, 1.785, 2.346], [8.09, 0.3, 1.801], [8.643, 9.248, 5.844], [2.393, 0.452, 9.107], [12.555, 3.906, 9.396], [0.017, 9.729, 3.716], [8.335, 9.031, 13.026], [3.133, 3.697, 10.179], [11.478, 0.971, 12.338], [11.049, 9.617, 9.222], [12.634, 7.349, 4.799], [8.66, 2.588, 5.056], [12.409, 11.409, 13.942], [1.102, 12.319, 9.052], [13.68, 10.259, 6.189], [7.06, 6.939, 13.159], [0.654, 5.183, 1.766], [5.668, 6.378, 11.148], [3.177, 6.108, 12.666], [12.859, 6.485, 11.654], [9.297, 5.77, 3.87], [10.636, 13.948, 1.919], [4.868, 4.898, 7.89], [12.108, 10.523, 2.278], [1.9, 10.917, 7.171], [12.386, 6.73, 7.335], [1.994, 2.78, 8.119], [3.123, 7.928, 6.124], [8.58, 9.66, 2.726], [12.73, 3.751, 5.267], [10.685, 8.529, 13.518]], "S": [[1.536, 6.478, 5.567], [13.174, 1.777, 9.125], [10.289, 7.614, 4.999], [4.339, 13.487, 8.449], [1.676, 11.16, 0.756], [8.2, 5.507, 0.429], [9.737, 1.21, 10.818], [2.801, 8.989, 8.038], [4.178, 2.948, 7.145], [8.381, 4.673, 5.763], [13.917, 13.918, 2.171], [4.161, 5.645, 0.779], [13.166, 8.84, 7.972], [12.582, 4.165, 11.574], [9.938, 10.496, 7.356], [11.08, 6.416, 13.128], [13.877, 5.417, 8.438], [12.41, 9.625, 12.596], [10.723, 8.703, 1.843], [3.392, 5.789, 9.273], [7.546, 10.335, 0.689], [2.344, 4.021, 12.218], [10.854, 11.968, 3.401], [0.46, 3.148, 0.787], [3.537, 9.436, 4.502], [10.586, 3.755, 8.33], [4.173, 9.159, 12.969]], "Sb": [[4.133, 11.238, 0.322], [7.869, 7.331, 7.695], [6.164, 2.818, 13.173], [10.791, 1.293, 8.589], [6.143, 8.673, 9.622], [1.337, 12.327, 3.531], [5.279, 7.892, 0.93], [2.287, 8.558, 2.528], [5.034, 1.061, 4.072], [2.751, 5.744, 3.346], [8.764, 3.941, 12.559], [0.557, 12.887, 13.36], [5.494, 2.28, 10.428], [11.936, 12.288, 6.428], [4.186, 12.028, 11.548], [3.969, 12.442, 6.262]], "Te": [[3.666, 1.056, 1.554], [3.101, 0.658, 11.693], [12.499, 12.35, 9.27], [7.35, 1.126, 6.738], [1.529, 10.95, 11.248], [10.449, 2.569, 0.341], [10.365, 6.936, 9.133], [6.484, 12.711, 3.36], [7.217, 2.653, 2.771], [0.722, 6.952, 13.84], [7.223, 7.36, 3.249], [12.294, 5.293, 2.983], [7.004, 4.626, 9.453], [0.472, 13.702, 5.907], [10.232, 12.65, 13.413], [6.41, 11.182, 6.962], [11.046, 1.64, 4.622], [6.92, 0.113, 13.435], [5.358, 6.568, 5.989], [8.139, 10.319, 10.819], [1.335, 2.925, 4.649]]}}, "structure_relaxed_by_dft": {"cubic_cell_side_angstrom": 14.019, "positions_angstrom": {"Ge": [[8.129, 12.733, 5.664], [1.279, 1.857, 2.353], [8.026, 0.429, 1.806], [8.513, 8.974, 6.004], [2.232, 0.468, 9.166], [12.629, 3.89, 9.497], [0.287, 9.897, 3.568], [8.386, 9.096, 13.133], [3.125, 3.621, 10.232], [11.57, 0.995, 12.341], [11.342, 9.689, 8.85], [12.484, 7.378, 4.885], [8.624, 2.597, 5.135], [12.45, 11.489, 13.981], [0.965, 12.302, 9.079], [13.749, 10.277, 5.985], [7.153, 6.957, 13.184], [0.613, 5.295, 1.852], [5.702, 6.315, 11.205], [3.1, 6.039, 12.646], [12.919, 6.508, 11.749], [9.14, 5.678, 3.811], [10.592, 0.303, 1.797], [4.891, 4.889, 8.0], [12.285, 10.562, 2.291], [1.832, 10.988, 7.144], [12.363, 6.6, 7.41], [1.947, 2.823, 8.107], [3.239, 8.017, 6.125], [8.644, 9.744, 2.782], [12.712, 3.774, 5.365], [10.729, 8.555, 13.609]], "S": [[1.628, 6.582, 5.591], [13.134, 1.73, 9.167], [10.162, 7.544, 4.918], [4.165, 13.504, 8.474], [1.831, 11.293, 0.68], [8.232, 5.496, 0.477], [9.753, 1.278, 10.91], [2.836, 9.113, 8.018], [4.115, 3.003, 7.123], [8.404, 4.684, 5.847], [14.014, 13.983, 2.003], [4.123, 5.596, 0.751], [13.29, 8.788, 7.824], [12.695, 4.164, 11.669], [9.879, 10.367, 7.231], [11.116, 6.424, 13.221], [13.969, 5.374, 8.496], [12.414, 9.686, 12.638], [10.821, 8.779, 1.884], [3.389, 5.757, 9.372], [7.634, 10.432, 0.762], [2.31, 3.89, 12.277], [11.053, 11.927, 3.565], [0.411, 3.263, 0.855], [3.725, 9.49, 4.479], [10.622, 3.885, 8.47], [4.221, 9.116, 12.951]], "Sb": [[4.293, 11.246, 0.157], [8.055, 7.188, 8.024], [6.111, 2.891, 13.187], [10.715, 1.39, 8.64], [6.238, 8.61, 9.749], [1.454, 12.446, 3.404], [5.263, 7.807, 0.885], [2.528, 8.621, 2.467], [5.043, 1.127, 4.198], [2.768, 5.808, 3.37], [8.765, 3.96, 12.595], [0.627, 12.92, 13.285], [5.517, 2.228, 10.454], [11.845, 12.194, 6.023], [4.252, 11.853, 11.332], [3.869, 12.559, 6.226]], "Te": [[3.682, 1.083, 1.65], [3.226, 0.458, 11.693], [12.398, 12.237, 9.37], [7.32, 1.086, 6.789], [1.554, 10.879, 11.23], [10.587, 2.669, 0.364], [10.531, 7.113, 9.479], [6.529, 12.819, 3.377], [7.14, 2.761, 2.853], [0.73, 6.997, 13.908], [7.18, 7.456, 3.255], [12.275, 5.316, 3.07], [7.091, 4.513, 9.531], [0.233, 13.723, 5.743], [10.25, 12.766, 13.445], [6.254, 11.196, 6.871], [11.034, 1.676, 4.671], [6.8, 0.173, 13.52], [5.481, 6.612, 6.167], [8.188, 10.341, 10.885], [1.265, 2.929, 4.713]]}}, "run_times": ["melt and quench on a learned NEP in LAMMPS, and an anneal on PET-MAD-S 1.6, 6 runs (96 to 104 atoms): 1,030 to 1,258 s each on 4 vCPUs (AMD EPYC).", "r²SCAN+rVV10 relaxation in VASP, 6 runs (96 to 104 atoms): 345 to 1,016 s each on 16 vCPUs (AMD EPYC, Intel Xeon).", "r²SCAN response to a field in VASP, 4 runs (96 to 104 atoms): 1,359 to 3,476 s each on 16 vCPUs (AMD EPYC, Intel Xeon).", "r²SCAN+rVV10 force constants in VASP, 4 runs (96 to 104 atoms): 681 to 1,175 s each on 16 vCPUs (AMD EPYC, Intel Xeon).", "r²SCAN+rVV10 elastic constants in VASP, 6 runs (96 to 104 atoms): 736 to 1,554 s each on 16 vCPUs (AMD EPYC, Intel Xeon).", "HSE06 levels in VASP, 4 runs (96 to 104 atoms): 138 to 254 s each on 16 vCPUs (AMD EPYC).", "r²SCAN optical spectrum in VASP, 4 runs (96 to 104 atoms): 415 to 999 s each on 16 vCPUs (AMD EPYC, Intel Xeon)."]}